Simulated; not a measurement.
{"reaction": "Ti(nBu)(NMe2)3 → TiH(NMe2)3 + C4H8", "what": "β-Hydride elimination from nBu in butyltris(dimethylamido)titanium, in the gas", "ligands": {"nBu": "butyl", "NMe2": "dimethylamido"}, "about": "Each species is calculated as one uncharged molecule in vacuum, in its lowest form found, whatever its form in a real solid, liquid or vapour. Molecules are chosen to fill series, and some have never been made.", "series": ["β-Hydride elimination from nBu in M(nBu)(NMe2)3, in the gas", "β-Hydride elimination from X in Ti(NMe2)3X, in the gas"], "method": {"program": "The DFT code, in Gaussian basis sets, with all electrons and scalar relativity (X2C).", "structures": "Shapes, conformers and spins were searched with the learned potential OrbMol-v2. The lowest few of each spin were then relaxed in PBE0-D3(BJ), which also gave the harmonic vibrations. That used x2c-TZVPPall on C and H, and the energies' basis on other atoms.", "energies": "Single points on those structures, each with a search for lower electronic states, in x2c-TZVPPall (quadruple zeta from K on) with added diffuse functions, and with no counterpoise correction. Open shells are unrestricted, and so is a singlet where that lowers it. Each species has the spin that is lowest in ωB97M-V, which is the main method. ωB97M(2) is a double hybrid.", "CCSD(T)": "On restricted Hartree–Fock orbitals, in x2c-TZVPPall, plus MP2's change on going to x2c-QZVPPall with added diffuse functions. Hf to Hg instead have cc-pwCVTZ-PP and cc-pwCVQZ-PP, with core potentials. The valence is correlated, with any shells just under it, and the rest is frozen. It isn't extrapolated to a complete basis.", "thermal_terms": "An ideal gas at 1 bar, of rigid rotors with PBE0-D3(BJ)'s unscaled harmonic vibrations. The entropy of modes under about 100 cm⁻¹ is damped by Grimme's formula. Only one conformer counts, so entropies and free energies of floppy molecules are rough. All the methods share these terms, and the spin–orbit shift.", "charges_and_bond_orders": "Intrinsic charges and spin populations come from the DFT code's own form of intrinsic atomic orbitals, and bond orders are Wiberg–Mayer indices in similar orbitals.", "spin_orbit_coupling": "Only degenerate radicals' first-order lowering is counted, from their PBE0 orbitals, or for a free atom from the DFT code's built-in PBE atom."}, "check_against_measurements": "This kind of step is unchecked, as the check had no such case. On 16 measured enthalpies of reductive elimination (of H2, CH4, SiH4 or a halogen, mostly from groups 13 and 14), ωB97M-V is off by a mean of 11 kJ/mol (3.7%), and passes the marks that were set beforehand.", "check_of_the_search": "Of 139 random reactions that were searched again, with 2.5 times the effort and other random starts, 0 of 263 species and 2 of 32 saddles came out over 4 kJ/mol lower. The largest fall in a barrier was 41 kJ/mol (13%). The reaction enthalpies moved by a mean of 0.1 kJ/mol (0.04%). That leaves out 1 whose repeat hadn't ended.", "products_less_reactants": {"enthalpy_at_298_K_kJ_per_mol": {"ωB97M-V": 111.6, "PBE0-D3(BJ)": 124.5, "r²SCAN-D4": 116.9, "ωB97M(2)": 113.7, "CCSD(T)": 114.2}, "agreement": "The 5 values agree on its sign. They span 13 kJ/mol, or 12% of ωB97M-V's.", "its_parts_kJ_per_mol": {"ωB97M-V electronic energy": 127.2, "spin–orbit shift": 0.0, "PBE0-D3(BJ) zero-point energy": -15.7, "heating to 298 K": 0.2}, "PBE0-D3(BJ)_entropy_at_298_K_J_per_mol_K": 173, "ωB97M-V_Gibbs_energy_at_1_bar_kJ_per_mol": {"298 K": 60, "500 K": 22, "700 K": -15}, "D3(BJ)_dispersion's_part_of_PBE0's_value_kJ_per_mol": 23.3}, "barrier": {"path": "One step, in the reactant's spin, in which a hydrogen moves from the ligand's β carbon to the centre, through a four-membered ring. No other mechanism was searched, and one may be faster.", "search": "It's the lowest found in 48 tries with the learned potential OrbMol-v2, refined in ωB97M-V. It was followed downhill to both sides in ωB97M-V too.", "check_against_measurements": "This reaction counts as unchecked, as the check had too few cases like it. A check on 9 measured activation energies (of β-hydride elimination from alkyls of B, Al and Ga, and of the decay of SiH4, Si2H6 and GeH4) missed its marks, as only 5 gave a saddle in PBE0. With ωB97M-V added for such saddles, 9 of the same cases give one, and ωB97M-V is off by a mean of 10 kJ/mol (6.3%), and most on Si2H6, whose saddle lies under its products. Its changes between like molecules are 83% off, and too few are clear for a verdict.", "notes": ["PBE0-D3(BJ) gave no saddle here that could be followed down to both sides, so for this barrier the structures and vibrations of the saddle and the reactants are ωB97M-V's."], "from_the_separate_reactants_to_the_saddle_without_tunnelling": {"enthalpy_at_298_K_kJ_per_mol": {"ωB97M-V": 147.3, "PBE0-D3(BJ)": 152.5, "r²SCAN-D4": 147.1, "ωB97M(2)": 147.8, "CCSD(T)": 145.7}, "agreement": "The 5 values agree on its sign. They span 7 kJ/mol, or 5% of ωB97M-V's.", "its_parts_kJ_per_mol": {"ωB97M-V electronic energy": 159.2, "spin–orbit shift": 0.0, "ωB97M-V zero-point energy": -9.7, "heating to 298 K": -2.1}, "ωB97M-V_entropy_at_298_K_J_per_mol_K": -18, "ωB97M-V_Gibbs_energy_at_1_bar_kJ_per_mol": {"298 K": 153, "500 K": 156, "700 K": 158}, "D3(BJ)_dispersion's_part_of_PBE0's_value_kJ_per_mol": -5.9}, "saddle_in_ωB97M-V_with_PBE0's_charges_and_orders": {"imaginary_wavenumber_cm⁻¹": 162, "breaking": [{"bond": "C–H", "length_Å": 1.974, "order": 0.17}, {"bond": "Ti–C", "length_Å": 2.46, "order": 0.29}], "forming": [{"bond": "Ti–H", "length_Å": 1.721, "order": 0.6}], "moving_hydrogen's_intrinsic_charge_e": -0.27, "centre's_intrinsic_charge_e": 1.26, "atoms_Å": "Ti 0.000 0.000 0.000; C -3.174 -0.977 1.972; C -2.122 -0.100 2.638; C -0.698 -0.559 2.482; C 0.351 0.296 2.416; H -3.114 -0.906 0.887; H -3.037 -2.025 2.241; H -4.174 -0.677 2.285; H -2.305 -0.081 3.718; H -2.203 0.932 2.291; H -0.858 -1.332 0.673; H -0.512 -1.605 2.690; H 1.363 -0.061 2.545; H 0.181 1.365 2.431; C 2.572 -1.067 -1.111; N 1.905 -0.119 -0.238; C 2.865 0.788 0.356; H 3.116 -0.556 -1.916; H 3.305 -1.668 -0.557; H 1.851 -1.746 -1.560; H 2.379 1.528 0.992; H 3.598 0.254 0.975; H 3.427 1.336 -0.411; C -0.341 -0.188 -2.732; N -0.690 -0.909 -1.515; C -1.475 -2.081 -1.818; H 0.261 0.697 -2.511; H 0.242 -0.819 -3.415; H -1.237 0.148 -3.270; H -0.930 -2.767 -2.480; H -1.727 -2.613 -0.905; H -2.407 -1.815 -2.336; C -2.215 1.869 -0.680; N -0.898 1.702 -0.097; C -0.392 2.964 0.396; H -2.205 2.616 -1.485; H -2.574 0.926 -1.092; H -2.945 2.211 0.067; H 0.630 2.870 0.765; H -1.009 3.363 1.215; H -0.379 3.725 -0.395"}}, "rates": {"method": "Transition-state theory for this one path, with no tunnelling or recrossing. It's capped where the step or its reverse would outrun the collisions of hard spheres 5 Å across. It's the forward rate alone, in the high-pressure limit, so a small molecule at a reactor's pressure can be far slower, and a surface far faster. The rates aren't checked against measurements, and an error of 10 kJ/mol changes one 8-fold at 300 °C. The methods share their entropies, whose error can be tenfold too, and isn't in the spread.", "200 °C": {"log10_of_the_rate_per_s": {"ωB97M-V": -4.1, "PBE0-D3(BJ)": -4.7, "r²SCAN-D4": -4.1, "ωB97M(2)": -4.2, "CCSD(T)": -4.0}, "spread_across_methods_in_powers_of_ten": 0.7, "in_ωB97M-V": {"set_by": "the saddle", "ΔH_kJ_per_mol": 147, "log10_of_the_prefactor_of_exp(−ΔH/RT)_per_s": 12.1}}, "300 °C": {"log10_of_the_rate_per_s": {"ωB97M-V": -1.2, "PBE0-D3(BJ)": -1.7, "r²SCAN-D4": -1.2, "ωB97M(2)": -1.2, "CCSD(T)": -1.0}, "spread_across_methods_in_powers_of_ten": 0.6, "in_ωB97M-V": {"set_by": "the saddle", "ΔH_kJ_per_mol": 146, "log10_of_the_prefactor_of_exp(−ΔH/RT)_per_s": 12.2}}, "400 °C": {"log10_of_the_rate_per_s": {"ωB97M-V": 0.9, "PBE0-D3(BJ)": 0.5, "r²SCAN-D4": 0.9, "ωB97M(2)": 0.9, "CCSD(T)": 1.0}, "spread_across_methods_in_powers_of_ten": 0.5, "in_ωB97M-V": {"set_by": "the saddle", "ΔH_kJ_per_mol": 146, "log10_of_the_prefactor_of_exp(−ΔH/RT)_per_s": 12.2}}}, "species": [{"species": "Ti(nBu)(NMe2)3", "name": "butyltris(dimethylamido)titanium", "formula": "C10H27N3Ti", "spin": "singlet", "starts_relaxed": {"by the learned potential": 48, "by DFT, until clearly higher": 2}, "in_PBE0-D3(BJ)": {"bonds_to_the_centre": [{"ligand": "nBu", "count": 1, "distances_Å": {"Ti–C": 2.117}, "bond_order": 0.76, "relaxed_force_constant_N_per_m": 168, "ligand's_intrinsic_charge_e": -0.42}, {"ligand": "NMe2", "count": 3, "distances_Å": {"Ti–N": 1.889}, "bond_order": 1.0, "relaxed_force_constant_N_per_m": 314, "ligand's_intrinsic_charge_e": -0.3}], "angles_degrees": {"C–Ti–N": [105, 108], "N–Ti–N": [111, 112]}, "centre's_charge_e": {"intrinsic": 1.31, "Bader": 2.05}, "dipole_moment_D": 1.32, "highest_filled_level_eV": -6.07, "orbital_gap_eV": 5.65, "zero_point_energy_kJ_per_mol": 960.7, "entropy_at_298_K_J_per_mol_K": 632, "strongest_harmonic_infrared_bands_[cm⁻¹,km/mol]": [[989, 384], [1218, 114], [1297, 164], [2972, 612], [3010, 247]], "atoms_Å": "Ti 0.000 0.000 0.000; C -2.557 -2.644 3.411; C -1.410 -2.265 2.491; C -1.750 -2.427 1.017; C -0.620 -2.023 0.079; H -3.433 -2.019 3.223; H -2.859 -3.683 3.255; H -2.288 -2.531 4.463; H -0.531 -2.877 2.720; H -1.104 -1.231 2.684; H -2.650 -1.841 0.795; H -2.041 -3.473 0.851; H -0.884 -2.275 -0.957; H 0.282 -2.612 0.305; C 2.637 0.425 -1.432; N 1.241 0.085 -1.421; C 0.747 -0.320 -2.713; H 3.259 -0.421 -1.759; H 2.966 0.725 -0.437; H 2.840 1.260 -2.117; H -0.319 -0.564 -2.666; H 1.269 -1.211 -3.089; H 0.868 0.477 -3.461; C 1.908 -0.413 2.046; N 0.813 0.436 1.648; C 0.468 1.411 2.644; H 2.138 -1.145 1.266; H 1.675 -0.975 2.961; H 2.823 0.167 2.233; H 0.161 0.936 3.588; H -0.354 2.040 2.298; H 1.318 2.069 2.874; C -2.545 1.060 0.680; N -1.520 1.073 -0.333; C -1.858 1.894 -1.463; H -2.253 0.432 1.527; H -3.496 0.665 0.295; H -2.740 2.069 1.071; H -2.025 2.938 -1.164; H -1.054 1.885 -2.199; H -2.778 1.547 -1.956"}}, {"species": "TiH(NMe2)3", "name": "tris(dimethylamido)hydridotitanium", "formula": "C6H19N3Ti", "spin": "singlet", "starts_relaxed": {"by the learned potential": 32, "by DFT, until clearly higher": 1}, "in_PBE0-D3(BJ)": {"bonds_to_the_centre": [{"ligand": "H", "count": 1, "distances_Å": {"Ti–H": 1.736}, "bond_order": 0.77, "relaxed_force_constant_N_per_m": 151, "ligand's_intrinsic_charge_e": -0.39}, {"ligand": "NMe2", "count": 3, "distances_Å": {"Ti–N": 1.88}, "bond_order": 1.03, "relaxed_force_constant_N_per_m": 323, "ligand's_intrinsic_charge_e": -0.28}], "angles_degrees": {"H–Ti–N": [107], "N–Ti–N": [112]}, "centre's_charge_e": {"intrinsic": 1.22, "Bader": 2.03}, "dipole_moment_D": 1.99, "highest_filled_level_eV": -6.28, "orbital_gap_eV": 5.75, "zero_point_energy_kJ_per_mol": 659.5, "entropy_at_298_K_J_per_mol_K": 513, "strongest_harmonic_infrared_bands_[cm⁻¹,km/mol]": [[640, 269], [985, 409], [1647, 376], [2977, 563], [3018, 201]], "atoms_Å": "Ti 0.000 0.000 0.000; H -0.969 1.381 0.409; C 2.142 0.970 1.492; N 1.290 -0.187 1.354; C 1.583 -1.230 2.295; H 3.198 0.719 1.324; H 1.864 1.745 0.768; H 2.057 1.420 2.490; H 0.915 -2.079 2.145; H 1.470 -0.883 3.332; H 2.615 -1.591 2.184; C 2.153 0.474 -2.105; N 0.792 0.356 -1.667; C -0.174 0.581 -2.716; H 2.838 0.292 -1.276; H 2.363 1.473 -2.511; H 2.384 -0.253 -2.896; H -1.195 0.501 -2.327; H -0.074 1.583 -3.151; H -0.069 -0.152 -3.529; C -1.833 -1.741 1.169; N -1.149 -1.486 -0.077; C -1.508 -2.400 -1.125; H -1.544 -1.004 1.927; H -2.922 -1.672 1.055; H -1.597 -2.738 1.566; H -0.964 -2.164 -2.040; H -1.269 -3.437 -0.850; H -2.584 -2.361 -1.345"}}, {"species": "C4H8", "name": "1-butene", "formula": "C4H8", "smiles": "C=CCC", "spin": "singlet"}], "run_times": ["search over shapes, conformers and spins, with the learned potential OrbMol-v2, 3 runs (12 to 41 atoms): 36 to 803 s each on 4 vCPUs (AMD EPYC).", "PBE0-D3(BJ) relaxations and vibrations, in the DFT code, 2 runs (29 to 41 atoms): 170 to 591 s each on 16 vCPUs (AMD EPYC).", "single points in four functionals, with PBE0's charges and bond orders, in the DFT code, 4 runs (29 to 41 atoms): 100 to 448 s each on 16 vCPUs (AMD EPYC).", "PBE0-D3(BJ) relaxations and vibrations, in the DFT code (12 atoms): 38 s on 4 vCPUs (AMD EPYC).", "single points in four functionals, with PBE0's charges and bond orders, in the DFT code (12 atoms): 33 s on 4 vCPUs (AMD EPYC).", "CCSD(T) in a triple-zeta basis, and MP2 in a quadruple-zeta one, in the DFT code, 4 runs (29 to 41 atoms): 39 to 150 s each on one H200.", "CCSD(T) in a triple-zeta basis, and MP2 in a quadruple-zeta one, in the DFT code (12 atoms): 26 s on 8 vCPUs (AMD EPYC).", "search for the saddle point, with the learned potential OrbMol-v2 (41 atoms): 1,866 s on 4 vCPUs (AMD EPYC).", "PBE0-D3(BJ) saddle search and vibrations, in the DFT code (41 atoms): 866 s on 16 vCPUs (AMD EPYC).", "ωB97M-V saddle search, relaxations and vibrations, in the DFT code (41 atoms): 2,228 s on 32 vCPUs (AMD EPYC)."]}